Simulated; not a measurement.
{"formula": "MnTi2O4", "space_group": "I4_1/a", "property": "surface energy and band edges", "of": {"face": "(0 0 1)", "terminations": ["Mn, with 2 O at 1.01 Å beneath it as cut", "2 O, with 2 Ti at 0.08 Å beneath it as cut"]}, "method": {"name": "r²SCAN+U (U = 1.7 eV on Mn and 1.4 eV on Ti) on a slab, with HSE06 for the band edges that are marked so", "program": "dft", "known_error": "Magnets with a gap are untested, and on ten faces of other crystals ionisation energies were on average 0.8 eV too low in r²SCAN and 0.4 eV off in HSE06, and up to 1.7 and 1.1 too low. No slab in those tests had a U."}, "notes": ["The slab was started in the crystal's magnetic order, and no other was tried at the face.", "The band edges are the crystal's own, and leave out the face's states in the gap, which either side may hold.", "The moments are sizes, for each element's outermost atoms, however deep those lie. Each is within a sphere whose radius is about 0.4 of its atom's shortest bond, so a change in that bond at the face changes the value by that alone.", "The cut breaks 10.7 Ti–O (2.11 Å) and 5.4 Mn–O (2.06 Å) bonds per nm², for the two new faces together.", "The slab's two sides differ, so its energy and stress are their means, and any pair of numbers is in the order of the terminations.", "The slab is bare and stoichiometric. A learned potential (PET-OMat) chose its cut and starting positions, from which r²SCAN+U relaxed it, with its middle held. A reconstruction may have been missed.", "The remaining notes are on the crystal's structure and ground state.", "In our tests on oxides, the gap in r²SCAN with a U missed measured ones by 0.5 eV on average, and was about as often too wide as too narrow.", "r²SCAN+U can choose the wrong magnetic order, or give one to a crystal that really has none.", "With a U, an order of the d orbitals can distort a crystal far more than it really does."], "caution": "Some of these results are doubtful; see the notes after them.", "values": {"mean_surface_energy_J_per_m2": 1.27, "ionisation_energy_eV": [4.31, 3.84], "electron_affinity_eV": [3.56, 3.09], "ionisation_energy_hse06_eV": [4.78, 4.26], "electron_affinity_hse06_eV": [3.23, 2.71], "filled_surface_states_above_valence_top_eV": 0.16, "mean_tensile_surface_stress_averaged_over_directions_N_per_m": 0.6, "outer_atoms_move_out_from_slab_middle_A": [{"Mn": 0.04}, {"O": -0.12}], "moment_within_spheres_of_topmost_atoms_μB": [{"Mn": 4.2, "Ti": 0.63}, {"Mn": 4.04, "Ti": {"least": 0.1, "greatest": 0.67}}], "their_moment_within_spheres_in_the_crystal_μB": [{"Mn": 4.06, "Ti": 0.67}, {"Mn": 4.06, "Ti": 0.67}]}, "structure": {"origin_choice": 2, "cell": {"a": 6.106, "c": 8.739}, "sites": [["Mn", "4a", 0, 0.25, 0.125], ["Ti", "8d", 0, 0, 0.5], ["O", "16f", 0.0119, 0.026, 0.7404]], "relaxed_in": "r²SCAN+U (U = 1.7 eV on Mn and 1.4 eV on Ti)", "starting_structure": "a calculated one from the Materials Project", "slab": {"atoms": 70, "thickness_A": 21.8, "surface_cell": {"a": 6.11, "b": 6.11, "gamma": 90.0}}}, "ground_state": {"method": "r²SCAN+U", "program": "dft", "energy_above_hull_meV_per_atom": 0, "magnetic_order": "ferrimagnetic", "kind_of_order_is_decided_in_this_method": false}, "notes_on_the_results": {"notes": ["In HSE06 the crystal and the slab may have their open shells in different states, so its band edges are less sure.", "In the slab's middle, the orbitals that have a U started from the crystal's own filling. Near its faces they went on from a thinner slab's, which had started from that too. The free atoms were slightly shaken. Some or all of the outer Ti ions ended in another filling than the crystal's. The outer ions' other fillings weren't searched, and one may lie lower.", "Another cut of this face gives 1.24 J/m², as the mean of its two sides.", "The remaining notes are on the crystal's structure and ground state.", "The crystal's relaxation began in space group Fd-3m with 14 atoms in the primitive cell, and didn't keep that symmetry.", "The lowest calculated mixture of competing phases rests on the fitted energy of Mn, with which that metal's compounds are usually off by 0.1 eV for each of its atoms, and seldom by over 0.3. Alloys and other metal-rich compounds of Mn are left out in r²SCAN+U, and one of them might lower the mixture.", "The magnetic order is undecided, since the lowest states are too close to rank with confidence.", "The gap depends on the order: in r²SCAN+U and on the same k-points, another state, with opposed spins and no net moment, has a gap that is 0.29 eV wider."]}, "run_times": {"this_property": ["The learned potential PET-OMat, first guess at the structure, which DFT may not use (14 atoms): 7 s on 4 vCPUs (Intel Xeon).", "The learned potential PET-OMat, screening and relaxations of candidate slabs, 3 runs (at most 96 atoms): from 98 s (1 face) to 5.7 min (13 faces) on 16 vCPUs (AMD EPYC), summing to 10 min.", "r²SCAN+U single point, 30 runs (spin-polarised): from 16 s (14 atoms, 200 k-points) to 51 min (140 atoms, 16 k-points, cell with vacuum) on 16 vCPUs, summing to 2.9 h.", "r²SCAN+U single point (140 atoms, 49 k-points, spin-polarised, cell with vacuum): 24 min on 32 vCPUs (AMD EPYC).", "r²SCAN+U relaxation in a fixed cell, 15 runs (spin-polarised): from 49 s (14 atoms, 200 k-points, 6 steps) to 37 min (112 atoms, 12 k-points, cell with vacuum, 16 steps) on 16 vCPUs (AMD EPYC), summing to 2.7 h.", "r²SCAN+U single point with band energies, 6 runs (spin-polarised): from 12 s (14 atoms, 5×5×5 k-mesh, bands at 1 k-point) to 16 min (140 atoms, 16 k-points, bands at 20 k-points, cell with vacuum) on 16 vCPUs (AMD EPYC), summing to 51 min.", "r²SCAN+U single point with band energies (14 atoms, 48 k-points, bands at 1 k-point, spin-polarised): 18 s on 4 vCPUs (AMD EPYC).", "HSE06 single point (14 atoms, 48 k-points, spin-polarised): 50 s on 16 vCPUs (AMD EPYC).", "HSE06 single point, with its SCF unconverged, 2 runs (42 atoms, 9 k-points, spin-polarised, cell with vacuum): 5.5 min each on 16 vCPUs (AMD EPYC).", "HSE06 single point, with its SCF unconverged, 3 runs (84 atoms, spin-polarised, cell with vacuum): from 14 min to 18 min (both of those: 4 k-points) on 32 vCPUs (AMD EPYC), summing to 45 min.", "HSE06 single point, 2 runs (42 atoms, 9 k-points, spin-polarised, cell with vacuum): 75 to 90 min each on 16 vCPUs (AMD EPYC).", "HSE06 single point, 2 runs (84 atoms, 4 k-points, spin-polarised, cell with vacuum): 4.1 to 4.5 h each on 32 vCPUs (AMD EPYC).", "HSE06 single point, unfinished (84 atoms, 6 k-points, spin-polarised, cell with vacuum): 5.0 h on 32 vCPUs (AMD EPYC).", "Together these used 627 vCPU-hours.", "These runs were for 6 cuts of its faces together."]}}